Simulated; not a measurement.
{"formula": "KAsSe2", "space_group": "Cc", "property": "an insulator's quasiparticle gap, as photoemission measures it", "method": {"name": "a repeat of G₀W₀, starting from the crystal as relaxed in r²SCAN+rVV10", "program": "VASP 6.6.1", "settings": {"start": "r²SCAN"}, "as_run": ["G₀W₀ was repeated only on a coarser k-mesh and with the smaller bases, with no estimate of the repeat's own error. The corrections for finer meshes and for the largest basis are our DFT code's in both results, and are unchecked."], "by_quantity": ["band gap, least direct gap: G₀W₀ from r²SCAN"], "the_first_calculation_in_general": "One step of many-body perturbation theory corrects a starting functional's band edges for screened exchange and correlation. Excitons, phonons and spin–orbit coupling, which usually lower absorption edges, are left out. Started from r²SCAN it averaged 0.1 eV above 24 simple solids' measured gaps, and started from HSE06 0.3, scattering by 0.2. From r²SCAN, shallow filled d levels left gaps too narrow, by 1.4 eV in CuCl and 0.5 in ZnO, probably partly because our basis is incomplete. Our DFT code calculates the quasiparticle levels. Our own scripts extrapolate them in plane waves and k-points, interpolate the corrections onto the crystal's denser bands, and for heavy atoms may estimate spin–orbit coupling from its effect in r²SCAN.", "caveats": ["It is sometimes given in P1, a subgroup of this structure's Cc."]}, "caution": "Some of these results are doubtful; see the notes after them.", "structure": {"cell": {"a": 7.72, "b": 10.449, "c": 12.673, "beta": 108.74}, "sites": [["K", "4a", 0, 0.028, 0], ["K", "4a", 0.0606, 0.2808, 0.7653], ["As", "4a", 0.014, 0.4275, 0.4419], ["As", "4a", 0.0683, 0.3412, 0.173], ["Se", "4a", 0.3057, 0.4881, 0.2085], ["Se", "4a", 0.3557, 0.2259, 0.004], ["Se", "4a", 0.3409, 0.0529, 0.7416], ["Se", "4a", 0.3773, 0.1285, 0.4764]], "relaxed_in": "r²SCAN+rVV10", "starting_structure": "a calculated one from the Materials Project"}, "values": {"band_gap_by_G₀W₀_from_r²SCAN_in_eV": 2.88, "least_direct_gap_by_G₀W₀_from_r²SCAN_in_eV": 2.97, "excess_of_the_least_direct_gap_over_the_band_gap_by_G₀W₀_from_r²SCAN_in_eV": 0.09}, "notes_on_the_results": {"notes": ["VASP repeated G₀W₀ from r²SCAN on the ground state's structure, with its own PAW files, on 2 k-points. A band edge lies off that mesh, so the two codes are taken to differ there as they do on it. VASP also repeated the runs that extrapolate the basis, up to a cutoff of 165 eV in the screening, on a coarse mesh. The corrections for finer meshes and higher cutoffs are our DFT code's.", "Band gap by G₀W₀: 2.88 eV with VASP's runs in place of those of our DFT code, against 2.84 from our DFT code alone. The least direct gap is 2.97 eV, against 2.93.", "G₀W₀ was repeated only on a coarser k-mesh and with the smaller bases, with no estimate of the repeat's own error. The corrections for finer meshes and for the largest basis are our DFT code's in both results, and are unchecked."]}, "run_times": {"this_calculation": ["VASP, G₀W₀@r²SCAN quasiparticle energies with their ground state, 2 runs (16 atoms, 2 k-points): 21 min (1,264 bands, 100 eV screening cutoff) and 22 min (1,344 bands, 105 eV screening cutoff) on 16 vCPUs (Intel Xeon).", "VASP, G₀W₀@r²SCAN quasiparticle energies with their ground state (16 atoms, 2 k-points, 2,460 bands, 165 eV screening cutoff): 28 min on 60 vCPUs (Intel Xeon).", "Together these used 39 vCPU-hours."]}}